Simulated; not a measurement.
{"formula": "Ag2GeS3", "space_group": "Cmc2_1", "property": "relaxed structure and ground state", "method": {"name": "rVV10", "program": "VASP 6.6.1", "in_general": "The crystal is relaxed with density functional theory in VASP, a plane-wave PAW code, using rVV10, a nonlocal van der Waals functional, with spin. DFT starts from a learned potential's guess (PET-MAD or PET-OMat) where that lies near the starting structure, and from the starting structure too where the guess goes far. A few collinear magnetic orders are tried wherever a moment survives, and the relaxation keeps the starting symmetry unless such an order lowers it. All this is at 0 K, for perfectly ordered crystals, without zero-point energy, spin–orbit coupling or a Hubbard U. VASP gives the energies, forces and stresses, and our own optimiser moves the atoms and the cell, with the stress corrected for the finite cutoff."}, "structure": {"cell": {"a": 11.921, "b": 7.095, "c": 6.581}, "sites": [["Ag", "8b", 0.1551, 0.1481, 0], ["Ge", "4a", 0, 0.3401, 0.4683], ["S", "4a", 0, 0.3559, 0.8324], ["S", "8b", 0.1581, 0.1935, 0.3839]], "relaxed_in": "rVV10", "starting_structure": "a calculated one from the Materials Project", "before_relaxation": {"space_group": "Cmc2_1", "cell": {"a": 11.824, "b": 7.03, "c": 6.446}, "sites": [["Ag", "8b", 0.1554, 0.1498, 0], ["Ge", "4a", 0, 0.3392, 0.4721], ["S", "4a", 0, 0.3598, 0.8358], ["S", "8b", 0.1563, 0.1938, 0.3896]]}}, "values": {"volume_Å3_per_atom": 23.19, "density_g_per_cm3": 4.59, "formation_energy_eV_per_atom": -0.23, "band_gap_eV": 0.2, "least_direct_gap_eV": 0.38, "magnetic_order": "none"}, "notes_on_the_results": {"notes": ["Relaxed Ag₂GeS₃: space group Cmc2_1, 12 atoms in the primitive cell, 23.19 Å³ per atom, 4.59 g/cm³", "Neighbours: Ag has 4 S (1 at 2.54, 1 at 2.55 and 2 at 2.61 Å) [AgS₄ tetrahedron, angles 103 to 115°]. Ge has 4 S (2 at 2.22, 1 at 2.34 and 1 at 2.40 Å) [GeS₄ tetrahedron, angles 106 to 116°]. S1 has 2 Ge at 2.34 and 2.40 Å and 2 Ag at 2.61 Å. S2 has 1 Ge at 2.22 Å and 3 Ag (1 at 2.54, 1 at 2.55 and 1 at 2.61 Å). The shortest Ag–Ag distance is 3.70 Å, Ag–Ge 3.84 Å and Ge–Ge 4.00 Å.", "Formation energy: −0.230 eV per atom, from fcc Ag (space group Fm-3m), Ge (space group Fd-3m) and orthorhombic S₈ (space group Fddd).", "Magnetism: no moments survive from a start with parallel spins.", "Band gap (rVV10): 0.20 eV, indirect, from a point near k = (1, 0.2, 0) to Γ. The least direct gap is 0.38 eV, at Γ. Here k is in the reciprocal axes of the conventional cell."]}, "run_times": {"this_calculation": ["VASP, rVV10 single point, 3 runs (12 atoms): from 55 s (16 k-points, spin-polarised, light settings) to 2.2 min (128 k-points) on 16 vCPUs, summing to 4.2 min.", "The learned potential PET-OMat, finite-difference Hessian to precondition DFT's relaxation (12 atoms): 11 s on 4 vCPUs (AMD EPYC).", "VASP, rVV10 relaxation (12 atoms, 36 k-points, 4 steps): 4.3 min on 16 vCPUs (AMD EPYC).", "VASP, rVV10 single point with band energies (12 atoms, 72 k-points, bands at 108 k-points): 3.0 min on 16 vCPUs (AMD EPYC).", "Together these used 3.1 vCPU-hours."]}}